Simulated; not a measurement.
{"material": "amorphous SiO₂/largely crystalline HfO₂ with an oxide layer of 50% Mg and 50% Sc", "family": "dipole layers between amorphous silica and largely crystalline hafnia", "design": {"dopant": "Sc", "codopant": "Mg", "share": 50}, "added_cations_1e14_per_cm2": {"Mg": 3.63, "Sc": 3.63}, "method": "Learned potentials made this structure. NEP89 quenched the two films, and PET-MAD relaxed them, and then, with every mass set to 25 u, melted the middle of the stack at 5000 K, held it at 3200 K for 4.5 ps, cooled it to 1400 K in 9 ps and then to 100 K, and relaxed it. r²SCAN at 500 eV (PAW, Γ point, dipole correction) then relaxed it for up to 12 steps, towards 0.12 eV/Å. Atoms tagged 0 stayed where the potentials put them, and those tagged 2 moved as one body. The undoped stacks' and crystalline oxides' values were calculated beforehand in the DFT code, with the same PAW files. A threshold shift is the vacuum step of a blank, which is the same stack with a layer of HfO₂, less this stack's.", "check_against_measurements": "This method missed its check: for six elements, differences between mean shifts were 0.32 V off, where 0.25 was allowed and predicting no change gives 0.44. That supports a large change's direction, and not its size. The other quantities are unchecked. Measured with Sc alone, in other stacks: −0.05 V for a whole film of its oxide, with fixed charge taken out (Adachi et al., ECS Transactions 11(4), 157, 2007).", "limits": "There is no silicon channel, gate metal or fixed charge, and the layer was put at the interface by hand. The potentials have no explicit long-range electrostatics. PET-MAD's energies favour large dipoles more than r²SCAN's do, so it probably exaggerates differences between layers. The slab's free faces can set its gap. The melt's height is fixed by an assumed volume for each oxide, which the added thickness mostly repeats.", "note": "This is one small glass. Its step scatters from glass to glass by 0.6 to 1.2 V, depending on the layer, so only the mean of many is a prediction. A state's shares are as the DFT code divides it among the atoms, and another division would give other shares.", "zero_of_the_shifts": "The blank only adds HfO₂ to HfO₂, which should shift nothing, yet its vacuum step lies 0.26 ± 0.05 V from that of the stack with no layer, for an unknown cause. So the zero of these shifts is unsure by about that much, and those from the blank were mostly more negative than the measured ones.", "threshold_shift_of_all_cells_V": {"mean": -0.277, "standard_error": 0.072, "cells": 128, "mean_from_the_stack_with_no_layer": -0.012}, "r2SCAN": {"vacuum_step_hafnia_less_silica_eV": -0.132, "slab_gap_eV": 4.179, "highest_filled_state_shares": {"Si": 0.0, "O": 0.95, "Hf": 0.01, "Mg": 0.0, "Sc": 0.03}, "lowest_empty_state_shares": {"Si": 0.23, "O": 0.7, "Hf": 0.01, "Mg": 0.05, "Sc": 0.01}, "threshold_shift_V": -1.342, "largest_force_left_eV_per_angstrom": 0.1, "dopants": {"Mg": {"effective_coordination_number": 3.66, "oxygen_bond_angstrom": 1.955, "share_of_its_oxygens_on_Si": 0.6, "share_of_its_oxygens_on_Hf": 0.2}, "Sc": {"effective_coordination_number": 4.95, "oxygen_bond_angstrom": 2.08, "share_of_its_oxygens_on_Si": 0.33, "share_of_its_oxygens_on_Hf": 0.53}}, "Si_O_Si_bridges": 43, "oxygens_on_one_Si": 10, "O_O_bonds": 0}, "structure_from_the_learned_potentials": {"cell_angstrom": [10.5, 10.5, 28.0], "elements": "Si Si O O O O O Si O O Si O O O Si O O O Si O O Si Si O O O O Si O O O O Si O Si O Si O Si O O O O O Si O Si Si Si O O Si Si O O O O O O Si O O O O O Si O Si Si O Si O O O O Hf O Hf Hf Hf O O O O O O Hf Hf Hf O O O Hf Hf Hf O O O O O Hf O O O O Hf Hf O O Hf O Hf O O O Hf Hf O O O Hf Hf O O Hf O Hf Hf O Hf O Hf O O O O O O O O O O O O Mg O Mg Sc O O Sc O Mg O O O O Sc O O Mg Sc", "tags": "000111010100000011001001000110110001111011011111100000000101101100010110222122122112112112122112112122221111222212121212121111222122111111112222111111111111111111", "positions_angstrom": [[7.484, 8.54, 6.127], [7.099, 0.85, 6.115], [1.597, 6.34, 5.784], [6.354, 8.799, 11.194], [6.254, 0.888, 12.134], [8.511, 10.223, 11.58], [4.735, 9.194, 8.793], [2.004, 8.988, 11.656], [6.748, 2.186, 5.249], [10.125, 1.792, 11.141], [2.865, 2.581, 6.252], [6.34, 3.605, 7.359], [8.898, 7.745, 6.174], [1.711, 3.65, 5.815], [1.023, 4.974, 6.426], [5.766, 0.5, 7.015], [1.704, 7.61, 12.541], [0.275, 5.679, 15.605], [5.43, 6.338, 5.89], [4.28, 2.982, 5.612], [4.357, 3.098, 10.399], [6.027, 9.98, 8.266], [9.657, 0.68, 7.946], [8.818, 4.52, 14.532], [5.428, 6.012, 7.505], [2.886, 7.628, 7.741], [1.308, 4.886, 8.028], [6.362, 0.618, 13.85], [0.75, 6.419, 10.57], [9.919, 5.189, 6.234], [6.684, 0.277, 9.542], [0.486, 5.193, 12.979], [6.574, 5.019, 8.142], [10.076, 2.051, 8.74], [5.82, 3.424, 5.819], [1.716, 3.003, 10.077], [6.904, 10.256, 11.089], [3.002, 1.693, 12.631], [0.382, 6.602, 12.188], [6.456, 7.503, 5.461], [2.25, 0.232, 14.831], [10.014, 4.392, 9.797], [7.07, 8.876, 7.675], [9.591, 7.448, 12.578], [4.747, 4.752, 10.286], [6.272, 4.886, 9.714], [10.448, 4.567, 14.435], [3.262, 0.482, 13.597], [9.893, 0.183, 10.841], [3.097, 2.569, 7.851], [2.08, 8.963, 5.655], [1.762, 10.338, 6.486], [2.645, 7.499, 6.137], [8.332, 1.097, 7.135], [2.472, 10.2, 7.929], [7.482, 9.965, 5.315], [10.321, 6.966, 8.185], [2.689, 8.682, 10.21], [4.007, 6.961, 5.447], [0.367, 5.691, 9.18], [3.138, 9.554, 12.688], [2.395, 1.121, 5.731], [9.653, 10.219, 9.27], [3.559, 4.895, 9.163], [0.201, 0.15, 6.815], [9.241, 6.435, 7.064], [7.943, 5.784, 7.755], [0.098, 2.868, 9.991], [3.154, 8.936, 8.663], [0.674, 9.863, 11.419], [3.063, 3.332, 9.275], [5.884, 4.93, 5.163], [5.571, 4.11, 20.821], [5.573, 7.61, 20.814], [8.098, 0.616, 21.015], [0.351, 7.777, 18.633], [8.096, 7.614, 21.012], [4.314, 0.61, 22.398], [5.502, 0.548, 18.651], [9.564, 4.112, 22.41], [2.844, 7.607, 21.005], [1.576, 0.764, 17.121], [4.031, 8.647, 15.739], [0.324, 0.623, 20.817], [9.636, 1.149, 16.769], [9.074, 4.253, 17.468], [4.316, 4.108, 22.404], [0.146, 4.006, 18.67], [0.452, 1.177, 15.23], [5.604, 2.362, 22.778], [1.482, 3.864, 17.175], [0.32, 4.11, 20.827], [9.564, 7.613, 22.399], [7.992, 9.046, 17.432], [2.962, 2.413, 17.675], [3.165, 2.356, 22.833], [9.566, 9.528, 18.613], [1.553, 2.358, 19.2], [0.356, 9.364, 22.761], [9.498, 2.277, 19.057], [1.733, 9.36, 21.294], [0.322, 7.609, 20.816], [2.848, 0.613, 21.008], [3.166, 9.358, 22.819], [10.013, 10.428, 14.12], [0.217, 0.664, 18.674], [5.543, 4.031, 18.532], [6.582, 3.504, 16.846], [8.415, 5.868, 22.832], [9.568, 0.614, 22.402], [5.575, 0.62, 20.819], [1.729, 2.36, 21.307], [5.419, 3.763, 13.45], [5.604, 9.361, 22.766], [6.824, 2.38, 19.144], [6.98, 5.862, 21.303], [2.97, 9.55, 17.09], [8.096, 4.113, 21.024], [4.348, 2.364, 19.089], [3.166, 5.863, 22.83], [5.307, 7.535, 18.746], [6.983, 9.364, 21.302], [1.542, 9.473, 19.136], [6.425, 5.791, 19.131], [8.118, 2.333, 17.522], [3.957, 4.124, 17.231], [4.313, 7.607, 22.393], [1.728, 5.857, 21.306], [8.417, 9.363, 22.83], [2.42, 5.731, 16.802], [0.355, 5.865, 22.778], [6.98, 2.364, 21.309], [1.632, 7.814, 17.05], [6.748, 5.916, 15.264], [9.116, 7.195, 17.822], [4.139, 0.824, 17.105], [6.896, 9.597, 14.014], [1.08, 5.854, 19.009], [6.34, 7.942, 17.112], [3.063, 5.912, 14.982], [8.417, 2.362, 22.837], [5.604, 5.861, 22.77], [0.356, 2.36, 22.781], [2.845, 4.109, 21.021], [5.183, 7.512, 11.727], [0.506, 3.045, 14.592], [3.107, 7.788, 14.238], [6.056, 7.822, 15.103], [6.777, 9.29, 19.216], [7.186, 1.787, 14.542], [8.692, 6.042, 16.125], [8.393, 8.174, 15.521], [4.46, 5.397, 13.655], [7.086, 0.459, 17.323], [3.804, 6.505, 18.101], [4.774, 0.624, 14.191], [4.248, 9.345, 18.649], [6.867, 3.844, 14.766], [4.539, 5.688, 11.534], [4.89, 7.317, 13.559], [4.739, 2.397, 12.26], [8.854, 8.974, 13.695]]}, "structure_after_r2SCAN": {"cell_angstrom": [10.5, 10.5, 28.0], "elements": "Si Si O O O O O Si O O Si O O O Si O O O Si O O Si Si O O O O Si O O O O Si O Si O Si O Si O O O O O Si O Si Si Si O O Si Si O O O O O O Si O O O O O Si O Si Si O Si O O O O Hf O Hf Hf Hf O O O O O O Hf Hf Hf O O O Hf Hf Hf O O O O O Hf O O O O Hf Hf O O Hf O Hf O O O Hf Hf O O O Hf Hf O O Hf O Hf Hf O Hf O Hf O O O O O O O O O O O O Mg O Mg Sc O O Sc O Mg O O O O Sc O O Mg Sc", "tags": "000111010100000011001001000110110001111011011111100000000101101100010110222122122112112112122112112122221111222212121212121111222122111111112222111111111111111111", "positions_angstrom": [[7.484, 8.54, 6.127], [7.099, 0.85, 6.115], [1.597, 6.34, 5.784], [6.352, 8.773, 11.146], [6.274, 0.881, 12.073], [8.51, 10.189, 11.535], [4.735, 9.194, 8.793], [1.994, 8.96, 11.619], [6.748, 2.186, 5.249], [10.111, 1.783, 11.134], [2.865, 2.581, 6.252], [6.34, 3.605, 7.359], [8.898, 7.745, 6.174], [1.711, 3.65, 5.815], [1.023, 4.974, 6.426], [5.766, 0.5, 7.015], [1.671, 7.603, 12.514], [0.232, 5.574, 15.448], [5.43, 6.338, 5.89], [4.28, 2.982, 5.612], [4.336, 3.11, 10.352], [6.027, 9.98, 8.266], [9.657, 0.68, 7.946], [8.791, 4.451, 14.306], [5.428, 6.012, 7.505], [2.886, 7.628, 7.741], [1.308, 4.886, 8.028], [6.359, 0.607, 13.789], [0.833, 6.404, 10.516], [9.919, 5.189, 6.234], [6.691, 0.288, 9.52], [0.498, 5.13, 12.838], [6.574, 5.019, 8.142], [10.076, 2.051, 8.74], [5.82, 3.424, 5.819], [1.699, 3.026, 10.058], [6.907, 10.232, 11.056], [2.999, 1.598, 12.433], [0.388, 6.563, 12.11], [6.456, 7.503, 5.461], [2.22, 0.164, 14.642], [9.996, 4.398, 9.788], [7.07, 8.876, 7.675], [9.572, 7.386, 12.43], [4.73, 4.76, 10.238], [6.271, 4.874, 9.708], [10.416, 4.479, 14.264], [3.267, 0.435, 13.457], [9.896, 0.175, 10.826], [3.097, 2.569, 7.851], [2.08, 8.963, 5.655], [1.762, 10.338, 6.486], [2.645, 7.499, 6.137], [8.332, 1.097, 7.135], [2.472, 10.2, 7.929], [7.482, 9.965, 5.315], [10.321, 6.966, 8.185], [2.691, 8.625, 10.186], [4.007, 6.961, 5.447], [0.366, 5.682, 9.165], [3.206, 9.492, 12.569], [2.395, 1.121, 5.731], [9.652, 10.21, 9.253], [3.565, 4.898, 9.088], [0.201, 0.15, 6.815], [9.241, 6.435, 7.064], [7.943, 5.784, 7.755], [0.084, 2.874, 9.996], [3.154, 8.936, 8.663], [0.697, 9.863, 11.355], [3.042, 3.354, 9.255], [5.884, 4.93, 5.163], [5.493, 4.007, 20.59], [5.496, 7.508, 20.583], [8.021, 0.514, 20.784], [0.293, 7.676, 18.41], [8.018, 7.512, 20.781], [4.237, 0.507, 22.167], [5.436, 0.456, 18.436], [9.486, 4.01, 22.179], [2.767, 7.504, 20.774], [1.502, 0.662, 16.909], [4.004, 8.575, 15.627], [0.246, 0.52, 20.586], [9.562, 1.03, 16.54], [8.996, 4.161, 17.228], [4.238, 4.005, 22.173], [0.055, 3.898, 18.441], [0.418, 1.094, 15.05], [5.527, 2.26, 22.547], [1.389, 3.728, 16.956], [0.242, 4.008, 20.596], [9.487, 7.511, 22.168], [7.94, 8.963, 17.252], [2.894, 2.313, 17.476], [3.087, 2.253, 22.602], [9.514, 9.421, 18.41], [1.468, 2.252, 18.978], [0.278, 9.262, 22.53], [9.403, 2.174, 18.798], [1.655, 9.258, 21.063], [0.245, 7.506, 20.585], [2.771, 0.511, 20.777], [3.088, 9.256, 22.588], [10.016, 10.315, 13.944], [0.133, 0.575, 18.454], [5.469, 3.94, 18.318], [6.502, 3.448, 16.623], [8.337, 5.766, 22.601], [9.49, 0.512, 22.17], [5.498, 0.518, 20.588], [1.651, 2.258, 21.076], [5.379, 3.752, 13.259], [5.526, 9.259, 22.535], [6.75, 2.286, 18.895], [6.903, 5.76, 21.072], [2.892, 9.448, 16.963], [8.018, 4.011, 20.793], [4.274, 2.268, 18.879], [3.088, 5.76, 22.598], [5.24, 7.427, 18.53], [6.905, 9.262, 21.071], [1.491, 9.373, 18.895], [6.355, 5.687, 18.906], [8.024, 2.232, 17.257], [3.865, 4.032, 17.031], [4.236, 7.505, 22.162], [1.65, 5.755, 21.075], [8.34, 9.261, 22.599], [2.331, 5.605, 16.626], [0.277, 5.762, 22.547], [6.903, 2.262, 21.078], [1.558, 7.72, 16.809], [6.714, 5.853, 15.061], [9.056, 7.097, 17.63], [4.063, 0.718, 16.917], [6.855, 9.579, 13.926], [1.012, 5.746, 18.744], [6.31, 7.82, 16.925], [2.994, 5.813, 14.814], [8.339, 2.26, 22.606], [5.526, 5.759, 22.539], [0.279, 2.257, 22.55], [2.767, 4.007, 20.79], [5.006, 7.613, 11.626], [0.472, 2.955, 14.384], [3.034, 7.703, 14.192], [6.01, 7.772, 14.942], [6.724, 9.199, 18.99], [7.201, 1.764, 14.479], [8.646, 5.955, 15.953], [8.36, 8.086, 15.344], [4.398, 5.37, 13.491], [7.004, 0.352, 17.092], [3.724, 6.422, 17.899], [4.76, 0.661, 14.08], [4.196, 9.248, 18.477], [6.83, 3.84, 14.568], [4.453, 5.751, 11.421], [4.807, 7.288, 13.45], [4.736, 2.332, 12.16], [8.807, 8.894, 13.558]]}, "run_times": ["melt and quench of 2 cells with the learned potential PET-MAD, 64 runs (162 atoms): 2,001 to 4,975 s each on 4 vCPUs (AMD EPYC, Intel Xeon).", "r²SCAN relaxation, 128 runs (162 atoms): 108 to 693 s each on 16 vCPUs (AMD EPYC, Intel Xeon).", "HSE06 single point, 4 runs (162 atoms): 415 to 692 s each on 16 vCPUs (AMD EPYC)."]}